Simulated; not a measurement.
{"material": "amorphous Fe₇₈B₁₂W₁₀", "nominal_atomic_percent": {"B": 12.0, "Fe": 78.0, "W": 10.0}, "how_its_cells_were_made": "The learned potential PET-OMat-S 1.0 cooled 4 melts of about 100 atoms (starting temperature 3700 to 4200 K) at 100 to 110 K/ps, with its pressure corrected to DFT's, to 45% of their starting temperature, and then to 300 K in a few ps. VASP, in r²SCAN at one k-point, with collinear spin from a ferromagnetic start, then relaxed each glass's atoms and volume at 0 K. So fast a quench leaves more disorder than a real glass has, and the composition may really crystallise or unmix.", "cell": "Number 3 of 4. One cell's values scatter about the glass's.", "atoms_in_the_cell": {"B": 12, "Fe": 78, "W": 10}, "structure": {"method": "A learned potential's quench, relaxed in r²SCAN by VASP.", "cubic_cell_side_angstrom": 10.499, "positions_angstrom": {"B": [[8.26, 4.2, 0.02], [5.71, 9.65, 4.23], [3.74, 6.19, 5.26], [9.07, 5.4, 9.55], [8.35, 5.86, 7.97], [9.11, 3.31, 6.47], [9.49, 9.3, 9.5], [1.87, 4.62, 7.28], [4.68, 3.03, 5.02], [1.56, 2.97, 4.53], [0.2, 6.38, 4.61], [5.14, 6.85, 6.37]], "Fe": [[5.32, 3.98, 9.33], [7.76, 1.07, 4.36], [10.47, 4.24, 0.15], [9.45, 7.38, 8.88], [3.09, 7.2, 3.46], [10.34, 5.01, 7.94], [4.53, 0.63, 3.04], [4.78, 8.79, 2.45], [1.43, 2.42, 10.15], [3.67, 10.0, 0.67], [3.13, 8.11, 6.57], [0.49, 6.48, 10.49], [10.15, 2.65, 8.17], [9.77, 10.04, 5.04], [2.83, 1.57, 1.41], [8.13, 0.64, 9.09], [6.91, 3.2, 6.04], [7.54, 9.34, 5.44], [7.45, 8.75, 9.56], [7.13, 2.44, 10.28], [1.47, 0.73, 3.77], [1.84, 5.2, 3.9], [6.96, 7.32, 1.82], [6.23, 5.38, 7.62], [8.8, 3.23, 4.38], [1.54, 10.46, 6.42], [5.19, 10.32, 9.38], [4.48, 3.11, 7.13], [0.85, 8.88, 0.07], [2.32, 0.24, 9.31], [9.8, 7.1, 6.46], [5.2, 8.12, 0.09], [3.87, 2.04, 9.4], [4.0, 3.72, 0.94], [8.8, 7.32, 3.85], [0.06, 0.46, 8.93], [3.27, 2.9, 3.29], [3.92, 0.23, 7.37], [4.76, 6.41, 1.7], [8.31, 1.28, 6.69], [5.27, 7.8, 8.23], [9.0, 10.37, 0.72], [9.1, 9.48, 7.39], [0.0, 1.84, 5.5], [0.35, 4.29, 5.69], [3.12, 8.44, 9.11], [3.5, 9.72, 4.69], [7.36, 7.47, 6.99], [5.5, 4.97, 5.47], [4.14, 6.04, 9.86], [9.51, 2.1, 0.2], [2.79, 7.59, 0.91], [10.27, 9.36, 2.67], [1.67, 6.32, 6.1], [7.98, 3.74, 8.33], [5.21, 1.72, 0.96], [3.0, 4.12, 5.6], [7.43, 1.4, 1.94], [9.04, 8.06, 0.88], [2.23, 9.36, 2.45], [8.59, 3.43, 2.0], [4.36, 4.94, 3.43], [0.87, 8.7, 7.85], [1.7, 6.52, 8.51], [0.78, 0.55, 1.11], [2.6, 4.3, 9.23], [0.63, 7.11, 2.43], [7.3, 5.23, 3.59], [9.62, 1.14, 2.9], [3.09, 1.6, 5.36], [8.33, 5.26, 5.87], [8.85, 5.78, 1.33], [6.41, 10.02, 0.89], [3.8, 5.67, 7.44], [6.67, 9.97, 7.61], [9.89, 5.09, 3.31], [5.31, 8.91, 6.12], [6.13, 1.8, 8.13]], "W": [[7.64, 9.47, 2.96], [1.98, 2.35, 7.51], [0.72, 3.04, 2.4], [2.14, 5.1, 1.47], [6.13, 2.93, 3.4], [6.33, 4.53, 1.25], [5.63, 0.96, 5.62], [5.71, 7.29, 4.24], [7.01, 6.23, 9.85], [1.11, 8.45, 4.71]]}}, "density": {"method": "The volume that VASP's r²SCAN gave after the learned potential's quench.", "known_error": "Against 31 measured amorphous metals it was 3% high on average, and its root-mean-square error in a change was 9%.", "g_per_cm3": 9.07}}